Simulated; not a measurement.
{"formula": "RbNiPuSe3", "space_group": "P2_1/m", "property": "orbital make-up of the electronic states", "method": {"name": "r²SCAN+rVV10, with Löwdin's projections of the states", "program": "our DFT code", "known_error": "In our tests on 61 crystals, our DFT code and VASP agreed within 0.05 eV on a centre and 1 point on a share nine times in ten, but another choice of orbitals often changes a share by 10 to 60% of itself, and typically moves a centre by 0.1 eV, or by 0.3 for an early metal's d and 0.7 for a metal's p."}, "notes": ["Our DFT code projects the states on free atoms' orbitals, made orthogonal by Löwdin's method, and our own script averages over energy, so counts and shares are approximate.", "A shell's centre is the mean energy of the middle 80% of its filled states, over all its element's atoms, and its marks are the means around their 10% and 90% points. Its count includes its share of the bonds, so a formally empty shell has one too.", "Energies are from the Fermi level, and states are counted down to −12 eV, or −17 for Rb 4p, Pu 6d and Se 4p. A shell may have gaps between its marks, so its centre is a mean and needn't be a level. Weight in a distant band can pull a mark far out, and the centre too.", "In reality the 5f states of Pu are much changed by spin–orbit coupling and by correlation, which are left out, so their figures are only a rough guide.", "Densities of states are of both spins, and are converged to about 5%, except beside narrow peaks and in dips. Those at the Fermi level are averaged over about 0.1 eV, so beside a steep edge they take in its tail.", "The empty d shell of Rb isn't projected on, though those of Ca, Sr and Ba are. So the other atoms' figures take in part of that weight, and can read up to about a fifth higher than they would beside one of those three.", "The rest of the states lies in shells that aren't named, such as most elements' outer s, or in no orbital, as between the atoms. Most metals' empty p shells aren't projected on, so their neighbours' counts and shares take in part of that weight.", "The d shell of Pu is wide enough to take in part of the neighbours' states, so its weight in the filled states and at the Fermi level can be too high.", "These states are calculated without spin–orbit coupling, which would split Rb 4p and Se 4p.", "The remaining notes are on the crystal's structure and ground state.", "A partly filled 5f shell has several states in r²SCAN, and a calculation can end in one that is up to 0.1 eV per atom above the lowest, with another gap and another ranking of the magnetic orders.", "r²SCAN puts the filled 5f levels of plutonium too high and the empty ones too low, which can close a gap.", "Without a U, r²SCAN+rVV10 can turn an insulating sulfide or selenide with moments into a metal, as r²SCAN did GaV₄S₈ in our tests, though most such metals had no gap in HSE06 either.", "r²SCAN+rVV10 can give a metal moments that are too large, or that the real one lacks, and can choose the wrong order."], "caution": "The crystal's structure or ground state is in some doubt; see the notes after the results.", "structure": {"cell": {"a": 9.277, "b": 4.131, "c": 9.503, "beta": 108.81}, "sites": [["Rb", "2e", 0.2012, 0.25, 0.2388], ["Ni", "2e", 0.0782, 0.25, 0.5874], ["Pu", "2e", 0.6762, 0.25, 0.1556], ["Se", "2e", 0.1169, 0.25, 0.8511], ["Se", "2e", 0.5374, 0.25, 0.8368], ["Se", "2e", 0.8114, 0.25, 0.4698]], "relaxed_in": "r²SCAN+rVV10", "starting_structure": "a calculated one from the Alexandria database"}, "values": {"filled_shells": {"Rb 4p": {"electrons_per_atom": 6.0, "centre_eV": -11.23, "lower_mark_eV": -11.5, "upper_mark_eV": -11.1}, "Ni 3d": {"electrons_per_atom": 8.7, "centre_eV": -2.18, "lower_mark_eV": -4.0, "upper_mark_eV": -0.7}, "Pu 6d": {"electrons_per_atom": 2.3, "centre_eV": null, "lower_mark_eV": null, "upper_mark_eV": -1.6}, "Pu 5f": {"electrons_per_atom": 5.2, "centre_eV": -1.24, "lower_mark_eV": -2.4, "upper_mark_eV": -0.3}, "Se 4p": {"electrons_per_atom": 4.6, "centre_eV": -2.79, "lower_mark_eV": -4.5, "upper_mark_eV": -1.1}}, "states_at_the_fermi_level_per_eV_per_atom": 0.64, "mean_states_per_eV_per_atom_in_ranges_from_the_fermi_level": {"−1.5 to 0 eV": 1.08, "−0.3 to 0 eV": 0.59, "0 to 0.3 eV": 0.38, "0 to 1.5 eV": 0.44}, "shares_at_the_fermi_level_percent": {"Pu 5f": 73, "Ni 3d": 18, "Se 4p": 6, "Pu 6d": 2, "the rest": 1}, "states_at_the_fermi_level_per_eV_per_atom_of_its_element": {"Ni 3d": 0.69, "Pu 6d": 0.061, "Pu 5f": 2.81, "Se 4p": 0.08}}, "ground_state": {"method": "r²SCAN+rVV10", "program": "our DFT code", "energy_above_hull_meV_per_atom": 46, "magnetic_order": "antiferromagnetic", "kind_of_order_is_decided_in_this_method": false}, "notes_on_the_results": {"notes": ["Part of Pu 6d lies far down, among the s bands, which pull its lower mark down to −12.8 eV, and can pull its centre too, which comes out at −4.56 eV, so neither is given as a value.", "Within 1.5 eV of the Fermi level the density of states, per eV and atom and averaged over about 0.1 eV, is highest (1.86) at −1.00 eV. It stays above half of that from −1.73 to −0.78 eV, which reaches beyond those 1.5 eV. Unaveraged, it is under 0.002, as in a gap or a very light band, from about +1.37 to +1.67 eV.", "The remaining notes are on the crystal's structure and ground state.", "The ground state's moments on plutonium are the spins alone, without the orbital moments that spin–orbit coupling brings. The real moments on plutonium, and their order, may be quite different, or they may vanish.", "The magnetic order is undecided, since the lowest states are too close to rank with confidence."]}, "run_times": {"this_property": ["Our DFT code, r²SCAN+rVV10 single point with density of states (24 atoms, 108 k-points, 480-point k-mesh for the density of states, spin-polarised): 18 min on 16 vCPUs (Intel Xeon)."]}}